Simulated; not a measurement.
{"formula": "FeTh2Se5", "space_group": "C2/c", "property": "magnetic ground state among collinear orders", "method": {"name": "r²SCAN", "program": "dft", "known_error": "On insulators without a U in our tests, it told rightly whether a magnet has a net moment or is an antiferromagnet in 124 of 135, missed measured ordered moments by 0.4 μB on average, and gave an order to 9 of 22 that really have none. Its competing phases and elements may have used one too. Put on one zero, their energies agreed within 0.13 meV per atom in nine of ten, but about one magnetic run in fifty ended in another state."}, "notes": ["The moments are spins alone, and a site's is that within a sphere whose radius is about 0.4 of its atom's shortest bond.", "A label such as Se2 counts that element's sites, in the structure's order.", "The values with spin–orbit coupling rest on a further run, with no atom moved and the spins started along c. All the others leave it out."], "caution": "Some of these results are doubtful; see the notes after them.", "structure": {"cell": {"a": 15.696, "b": 6.742, "c": 7.523, "beta": 97.34}, "sites": [["Fe", "4c", 0.25, 0.25, 0], ["Th", "8f", 0.1067, 0.219, 0.5821], ["Se", "4e", 0, 0.0785, 0.25], ["Se", "8f", 0.0908, 0.3773, 0.9327], ["Se", "8f", 0.2206, 0.0771, 0.312]], "relaxed_in": "r²SCAN", "starting_structure": "a calculated one from the Materials Project"}, "values": {"magnetic_order": "antiferromagnetic", "kind_of_order_is_decided_in_this_method": true, "net_moment_μB_per_formula_unit": 0.0, "site_moments_μB": {"Fe": [3.4, -3.4], "Se2": [0.04, -0.04]}, "with_spin_orbit": {"sizes_of_spin_moments_μB": {"Fe": 3.4}}, "without_it_on_the_same_k_points": {"sizes_of_spin_moments_μB": {"Fe": 3.4}}, "list_of_orders": [{"order": "the ground state's order (spins opposed in all of the Fe–Fe pairs at 5.06 Å, none at 6.71 Å and all at 8.28 Å)", "energy_meV_per_magnetic_atom": -59}, {"order": "spins opposed in all of the Fe–Fe pairs at 5.06 Å, none at 6.71 Å and none at 8.28 Å", "energy_meV_per_magnetic_atom": -54}, {"order": "spins opposed in half of the Fe–Fe pairs at 5.06 Å, all at 6.71 Å and all at 8.28 Å", "energy_meV_per_magnetic_atom": -35}, {"order": "spins opposed in half of the Fe–Fe pairs at 5.06 Å, all at 6.71 Å and half at 8.28 Å", "energy_meV_per_magnetic_atom": -33}, {"order": "parallel spins", "energy_meV_per_magnetic_atom": 0}]}, "ground_state": {"method": "r²SCAN", "program": "dft", "energy_above_hull_meV_per_atom": 28}, "notes_on_the_results": {"notes": ["By their coarse meshes of k-points, the list's energies can be several meV off.", "Spins are opposed in all of the Fe–Fe pairs at 5.05 Å and in none at 6.74 Å. The spins form alternating (001) layers, 3.7 Å apart. The pairs that Se bridges at over 140° are Fe–Se–Fe at 5.05 Å (142°), all opposed.", "This is the lowest state found from nine collinear starts. The list's distances and energies, per Fe, are from rougher runs with fewer k-points, on the structure relaxed from parallel spins. With the two compared states relaxed and with the full k-points, this state lies 63 meV per Fe below parallel spins. The list leaves out further states, from −30 up.", "Without a U, the gap in r²SCAN of a compound with moments on an open d shell can be several times too narrow."]}}